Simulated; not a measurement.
{"formula": "CsTlPuCl6", "space_group": "Cc", "property": "relaxed structure and formation energy", "method": {"name": "r²SCAN+U (U = 1 eV on Pu)", "program": "dft", "known_error": "On 18 oxides and halides of Np and Pu in our tests, each left out of the fit of its elements' energies, it missed measured formation enthalpies by 0.04 eV per atom on average, but, partly against estimated enthalpies, it put some halides 0.05 to 0.27 too low."}, "notes": ["A learned potential took the relaxation's first steps, and DFT finished it. No distortion of lower symmetry was looked for, except any that an order of spins or orbitals brings, so the crystal may be unstable against one.", "The values with spin–orbit coupling rest on a further run, with no atom moved and the spins started along c. All the others leave it out.", "The hull is built from a list of measured and predicted phases of these elements, in the same method. Most of those were relaxed by a learned potential and then loosely by DFT, which in a few left the potential's cell as it was.", "The energies of the metals with a U, and of O₂, F₂ and Cl₂, each have a shift that is fitted to measured formation enthalpies.", "The density takes Pu's mass number as 244.", "A label such as Cl1 counts that element's sites, in the structure's order.", "The formation energy is relative to bcc Cs, hcp Tl, Pu's fitted energy and Cl₂'s fitted energy.", "Our list of phases has no other structure of this formula, so none was compared.", "The moments on plutonium are the spins alone, without the orbital moment, which opposes the spin and is usually as large or larger. The real moments on plutonium, and their order, may be quite different, or they may vanish.", "Plutonium has no stable isotope, so this crystal is radioactive.", "The formation energy isn't corrected for spin–orbit coupling.", "In our tests on NpO₂ and PuO₂, the gap in r²SCAN+U was 0.9 to 1.4 eV too narrow (against the measured gaps in McCleskey et al., J. Appl. Phys. 113, 013515, 2013).", "r²SCAN+U can choose the wrong magnetic order, or give one to a crystal that really has none."], "caution": "Some of these results are doubtful; see the notes after them.", "values": {"formation_energy_eV_per_atom": -1.973, "energy_above_hull_meV_per_atom": 9, "band_gap_eV": 1.62, "gap_is_direct": false, "least_direct_gap_eV": 1.68, "density_g_per_cm3": 4.51, "volume_Å3_per_atom": 32.45, "magnetic_order": "ferromagnetic", "kind_of_order_is_decided_in_this_method": false, "net_moment_μB_per_formula_unit": 4.0, "band_gap_with_spin_orbit_eV": 1.53, "dimensions_of_bonding": 3, "is_polar": true, "nearest_neighbours_Å": {"Pu–Cl": 2.59, "Tl–Cl": 3.2, "Cs–Cl": 3.58}, "neighbours": {"Cs": "12 Cl at 3.58 to 3.91 Å [CsCl₁₂ anticuboctahedron]", "Tl": "7 Cl at 3.20 to 3.83 Å [3 more Cl at 3.98 to 4.09 Å]", "Pu": "6 Cl at 2.59 to 2.62 Å [PuCl₆ octahedron, angles 85 to 95°]", "Cl1": "1 Pu at 2.60 Å, 2 Tl at 3.69 and 3.83 Å and 2 Cs at 3.69 and 3.71 Å", "Cl2, Cl3, Cl4, Cl5 and Cl6": "1 Pu at 2.59 to 2.62 Å, 1 Tl at 3.20 to 3.48 Å and 2 Cs at 3.58 to 3.91 Å"}, "lowest_mixture_of_other_formulas": [{"formula": "Cs2PuCl6", "space_group": "P-3m1", "share_of_atoms": 0.5, "formation_energy_eV_per_atom": -2.257, "structure_is_from": "the Materials Project"}, {"formula": "Tl2PuCl6", "space_group": "P2_1/c", "share_of_atoms": 0.5, "formation_energy_eV_per_atom": -1.707, "structure_is_by_analogy": true}], "energy_above_that_mixture_meV_per_atom": 9}, "structure": {"cell": {"a": 7.48, "b": 12.959, "c": 12.055, "beta": 91.18}, "sites": [["Cs", "4a", 0, 0.1657, 0], ["Tl", "4a", 0.0244, 0.4969, 0.2167], ["Pu", "4a", 0.0009, 0.1673, 0.6237], ["Cl", "4a", 0.0162, 0.0039, 0.7481], ["Cl", "4a", 0.231, 0.2642, 0.749], ["Cl", "4a", 0.2368, 0.2722, 0.2458], ["Cl", "4a", 0.2517, 0.4278, 0.0072], ["Cl", "4a", 0.2654, 0.0941, 0.5105], ["Cl", "4a", 0.4864, 0.1626, 0.0079]], "relaxed_in": "r²SCAN+U (U = 1 eV on Pu)", "before_relaxation": {"source": "a calculated one from the Alexandria database", "space_group": "P-31c", "cell": {"a": 8.209, "c": 11.632}, "sites": [["Cs", "2c", "1/3", "2/3", 0.25], ["Tl", "2b", 0, 0, 0], ["Pu", "2d", "2/3", "1/3", 0.25], ["Cl", "12i", 0.0808, 0.3988, 0.6214]]}}, "notes_on_the_results": {"notes": ["The crystal's relaxation moved far from the starting structure.", "The crystal's relaxation began in space group P-31c with 18 atoms in the primitive cell, and didn't keep that symmetry.", "Through its 7 Cl, Tl shares a face with 1 Pu, edges with 2 Pu, and corners with 2 Tl. Through its 6 Cl, Pu shares a face with 1 Tl, and edges with 2 Tl. That count leaves out Cs.", "The magnetic order is undecided, since the lowest states are too close to rank with confidence. The spins lie 7.3 Å or more apart and hardly couple, so they would be paramagnetic at all but the lowest temperatures.", "Occupations of the f shells' natural orbitals, out of 1 for each spin, with U = 1 eV on Pu: Pu, majority 0.99 × 4, 0.20, 0.19, 0.09 and minority 0.12 × 2, 0.10, 0.04 × 2, 0.03, 0.00. These 5f orbitals are found without spin–orbit coupling, which would mix them, so the real states are combinations of them.", "The electrons with a U may settle in several states, and this is the lowest that a search found in this cell. The orbitals with a U have less symmetry than the starting structure, and the atoms were free to follow. An order of f orbitals can distort a crystal far more here than it really does.", "The band gap is indirect, from Γ to the zone-boundary point k = (0.5, 0.5, −0.5). Both edges of the gap belong to the majority spin. The least direct gap within one spin lies at the zone-boundary point k = (0.5, 0.5, −0.5). Here k is in the reciprocal axes of the conventional cell."]}, "run_times": {"relaxation_and_ground_state": ["The learned potential PET-OMat, first guess at the structure, which DFT may not use (18 atoms): 10 s on 4 vCPUs (AMD EPYC).", "r²SCAN+U single point, 13 runs (18 atoms, spin-polarised): from 51 s (12 k-points, light settings) to 3.2 min (24 k-points, light settings) on 4 vCPUs (Intel Xeon), summing to 24 min.", "r²SCAN+U single point, 8 runs (36 atoms, spin-polarised, light settings): from 25 s (6 k-points) to 54 s (9 k-points) on 16 vCPUs, summing to 4.7 min.", "r²SCAN+U search for the lowest filling of the orbitals, 3 runs (18 atoms, spin-polarised, light settings): from 34 s (4 k-points) to 8.4 min (6 k-points) on 4 vCPUs (Intel Xeon), summing to 13 min.", "r²SCAN+U relaxation, 5 runs (18 atoms, spin-polarised): from 78 s (18 k-points, 2 steps) to 7.1 min (75 k-points, 2 steps) on 16 vCPUs (Intel Xeon), summing to 21 min.", "r²SCAN+U relaxation, unconverged (18 atoms, 18 k-points, spin-polarised, 30 steps): 18 min on 16 vCPUs (Intel Xeon).", "r²SCAN+U relaxation, with its SCF unconverged (18 atoms, 18 k-points, spin-polarised): 2.1 min on 16 vCPUs (AMD EPYC).", "r²SCAN+U single point with band energies, 4 runs (18 atoms, spin-polarised): from 50 s (12 k-points, bands at 14 k-points) to 2.9 min (75 k-points, bands at 42 k-points) on 16 vCPUs (Intel Xeon), summing to 8.1 min.", "r²SCAN+U+SOC single point with band energies (18 atoms, 12 k-points, bands at 14 k-points): 3.9 min on 16 vCPUs (Intel Xeon).", "Together these used 18 vCPU-hours."]}}